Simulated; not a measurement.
{"formula": "Rb2CdSnO4", "space_group": "I-4", "property": "electric field gradients and quadrupole couplings", "method": {"name": "r²SCAN", "program": "dft", "known_error": "In our tests on 74 crystals, 83 quadrupole couplings of various elements lay typically 10% from the measured ones, and within 25% four times in five, though small ones can be far off."}, "notes": ["The gradients are for atoms at rest. Vzz is the tensor's principal value of largest size. A coupling is the size of eQVzz/h, for the isotope's tabulated quadrupole moment Q (Stone, IAEA, INDC(NDS)-0833, 2021). A site's number counts its element's sites in the structure's order.", "Spin–orbit coupling is left out, which can move the gradients at and beside Sn. In our tests it moved some heavy elements' by next to nothing, and Bi's in Bi₂Se₃ by over half.", "The remaining notes are on the crystal's structure and ground state.", "The gap of an oxide of Zn, Cd, In or tetravalent Sn in r²SCAN is often half the real one."], "structure": {"cell": {"a": 6.238, "c": 7.967}, "sites": [["Rb", "2a", 0, 0, 0], ["Rb", "2c", 0, 0.5, 0.25], ["Cd", "2b", 0, 0, 0.5], ["Sn", "2d", 0, 0.5, 0.75], ["O", "8g", 0.1486, 0.2749, 0.6227]], "relaxed_in": "r²SCAN", "starting_structure": "a calculated one, made by putting other elements into a structure from the Materials Project or the Crystallography Open Database and relaxing it with the learned potential PET-OMat"}, "values": {"sites": {"Rb1": {"Vzz_1e21_V_per_m2": 6.51, "asymmetry": 0.0, "Vzz_axis": "along c", "isotope": "87Rb", "quadrupole_coupling_size_MHz": 21.0, "highest_NQR_line_MHz": 10.5}, "Rb2": {"Vzz_1e21_V_per_m2": 2.41, "asymmetry": 0.0, "Vzz_axis": "along c", "isotope": "87Rb", "quadrupole_coupling_size_MHz": 7.78, "highest_NQR_line_MHz": 3.89}, "Cd": {"Vzz_1e21_V_per_m2": 9.66, "asymmetry": 0.0}, "Sn": {"Vzz_1e21_V_per_m2": 5.95, "asymmetry": 0.0}, "O": {"Vzz_1e21_V_per_m2": 8.62, "asymmetry": 0.31, "isotope": "17O", "quadrupole_coupling_size_MHz": 5.33, "highest_NQR_line_MHz": 1.57}}}, "ground_state": {"method": "r²SCAN", "program": "dft", "energy_above_hull_meV_per_atom": 47, "magnetic_order": "none"}, "notes_on_the_results": {"notes": ["The remaining notes are on the crystal's structure and ground state.", "The crystal's relaxation began in space group C2 with 8 atoms in the primitive cell, and ended within 0.03 Å of the higher symmetry of space group I-4."]}, "run_times": {"this_property": ["r²SCAN single point with electric field gradients (8 atoms, 294 k-points): 38 s on 4 vCPUs (Intel Xeon)."]}}